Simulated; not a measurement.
{"material": "P-6m2 TaN(10-10) on P4₁2₁2 Ti₅Si₄(001)", "family": "joints between two conductors", "design": {"substrate": "Ti5Si4", "film": "TaN P-6m2", "fit": 1}, "method": "One abrupt interface between two stoichiometric slabs in vacuum, at 0 K, with the film strained to the substrate. Indices are on the axes of each space group's standard setting. Each crystal was relaxed beforehand in r²SCAN+rVV10 in VASP. The learned potential PET-MAD ranked its faces and endings, and with D3 chose the arrangement, and but for magnetic metals and some other magnets set the film's thinning and inner displacements and each slab's far face, which DFT holds as they are. r²SCAN+rVV10 in our DFT code (PAW, 480 eV, dipole correction) relaxed up to 6 Å on each side of the interface, and the same atoms of each slab alone, for up to three pairs of endings. The values are those of the pair with the highest work of separation less the cost of its two cuts, which is the potential's less what the bare slabs gain in DFT.", "check_against_measurements": {"summary": "The works were compared with published values for 30 pairs. The 6 pairs of solid elements, whose values rest on estimated surface energies, were 0.27 J/m² off (root mean square), but the 24 of a metal on a carbide, nitride or boride, mostly measured as liquid drops and then raised by 28% (the median by which the solid metals' calculated surface energies exceed their liquids' measured surface tensions), were 1.3 J/m² too high on average, and their differences hardly beat predicting none (1.15 against 1.26 J/m²). The work functions of 41 faces, nearly all of elements, were 0.31 eV off, and 0.11 eV too low on average. Works between other compounds, and the distance, are unchecked. About a fifth of the library was added after this comparison: most of its magnets, ordered alloys and semimetals, every crystal of over 24 atoms, and those with Pr, Nd or a noble gas.", "properties": {"work of separation": {"bar": "missed, with an error in a change of 1.18 J/m², against a bar of 0.45 and 1.44 for predicting no change", "least_change_taken_as_resolved": "1.45 J/m²"}, "contact potential": {"bar": "missed, with an error in a change of 0.41 eV, against a bar of 0.30 and 0.82 for predicting no change", "least_change_taken_as_resolved": "0.45 eV"}}}, "warnings": ["Only those faces of Ti₅Si₄ that have small cells were tried, so it may have one of lower energy.", "Nothing tests how far the two crystals would react in time, or whether this interface could be grown. Other faces, endings or oxygen contents can give very different values."], "substrate": {"formula": "Ti5Si4", "space_group": "P4_12_12", "lattice_lengths_A": [6.679, 6.679, 12.144], "face": "(001)", "cells_in_the_ending": 1, "outer_planes_before_relaxing": "Si, Ti at 0.4 Å, Ti at 0.8 Å, Ti at 1.2 Å (the cut goes through a plane of Si₂, and leaves it partly filled, with Si)", "on_the_relaxed_bare_face": "each element's outermost atom lies at a depth of 0.0 Å for Si and 0.7 Å for Ti", "bare_work_function_eV": 4.03}, "film": {"formula": "TaN", "space_group": "P-6m2", "lattice_lengths_A": [2.931, 2.931, 2.881], "face": "(10-10)", "cells_in_the_ending": 1, "outer_planes_before_relaxing": "N, Ta at 0.8 Å, N at 2.5 Å", "on_the_relaxed_bare_face": "each element's outermost atom lies at a depth of 0.0 Å for N and 0.6 Å for Ta", "note": "The lattice lengths are the unstrained crystal's, and the bare levels the strained film's.", "bare_work_function_eV": 5.4}, "fit": "5 cells of TaN(10-10) on 1 of Ti₅Si₄(001), with [1-21-6] along [100], in 44.6 Å² and 86 atoms; the film is strained by +3.7% and +1.9% in the plane and −0.9% along its normal", "values": {"work_of_separation_J_per_m2": 3.12, "shortest_distance_across_A": 1.73, "contact_potential_eV": 1.37}, "standard_errors": {}, "definitions": {"work_of_separation_J_per_m2": "The energy to part the interface into two relaxed slabs, with the film still strained.", "shortest_distance_across_A": "The shortest distance between an atom of the substrate and one of the film.", "contact_potential_eV": "The film's work function less the substrate's, on the bare faces that join."}, "search": ["the learned potential PET-MAD, with D3's dispersion, relaxed 96 placings of 3 pairs of endings, and has a work of separation of 3.30 J/m² for this one", "Ti₅Si₄ ends, before relaxing and in one cell of its face, in Si, Ti at 0.4 Å, Ti at 0.8 Å, Ti at 1.2 Å (the cut goes through a plane of Si₂, and leaves it partly filled, with Si)", "TaN ends, before relaxing and in one cell of its face, in N, Ta at 0.8 Å, N at 2.5 Å"], "other_endings": ["in the same DFT with Ti₅Si₄ ending in Ti, Si₂ at 0.5 Å, Ti₂ at 1.1 Å, Si₂ at 1.8 Å, which ranks 0.23 J/m² behind: contact potential +0.99 eV and work of separation 2.75 J/m², with a bare work function of 4.41 eV for Ti₅Si₄ and N–Si nearest across (its joined cell's furthest atom, of Ti, moved 0.45 Å)", "in the same DFT with Ti₅Si₄ ending in Ti, Ti at 0.4 Å, Si₂ at 0.9 Å, Ti₂ at 1.5 Å, which ranks 0.23 J/m² behind: contact potential +1.80 eV and work of separation 2.75 J/m², with a bare work function of 3.60 eV for Ti₅Si₄ and N–Si nearest across (its joined cell's furthest atom, of Ti, moved 0.73 Å)"], "bonding": "shortest distance across 1.73 Å (N–Si, the film's atom first); contacts within 1.17 times their covalent radii and 0.7 Å of both atoms' shortest: N–Si 2.2 per nm² at 1.73 Å, N–Ti 9.0 per nm² at 1.94–2.27 Å, Ta–Ti 4.5 per nm² at 2.87 Å", "structure": {"cell_A": [[6.679, 0.0, 0.0], [0.0, 6.679, 0.0], [0.0, 0.0, 38.4]], "symbols": "Si Ti Ti Si Si Ti Ti Ti Si Si Ti Ti Si Si Ti Ti Ti Si Si Ti Ti Si Si Ti Ti Ti Si Si Ti Ti Si Si Ti Ti Ti Si Ta N Ta N Ta N Ta N Ta N Ta N Ta N Ta N Ta N Ta N Ta N Ta N Ta N Ta N Ta N Ta N Ta N Ta N Ta N Ta N Ta N Ta N Ta N Ta N Ta N", "substrate_atoms": 36, "positions_from_the_learned_potential_A": [[1.49, 5.89, 7.44], [6.58, 0.99, 7.75], [3.29, 4.31, 7.82], [1.99, 2.28, 8.33], [4.6, 6.37, 8.42], [6.67, 4.42, 8.96], [4.5, 2.22, 9.23], [2.33, 0.04, 9.79], [0.29, 2.02, 10.02], [4.3, 4.7, 10.16], [2.35, 3.31, 10.74], [5.67, 0.03, 10.8], [0.93, 5.3, 11.38], [3.66, 1.35, 11.54], [5.64, 3.32, 11.91], [1.14, 1.15, 12.31], [3.32, 5.65, 12.69], [1.33, 3.64, 13.07], [5.3, 0.95, 13.24], [0.03, 5.69, 13.81], [3.31, 2.35, 13.85], [4.74, 4.29, 14.36], [2.0, 0.29, 14.57], [0.04, 2.33, 14.9], [2.22, 4.49, 15.34], [4.37, 6.62, 15.67], [6.42, 4.69, 16.18], [2.35, 1.98, 16.23], [4.36, 3.31, 16.69], [1.16, 6.58, 17.0], [5.88, 1.31, 17.2], [3.16, 5.31, 17.65], [1.29, 3.48, 18.15], [5.54, 5.58, 18.54], [3.49, 1.05, 18.4], [5.53, 2.95, 18.76], [1.0, 1.67, 30.96], [5.68, 2.33, 30.2], [0.33, 3.0, 28.51], [5.01, 3.67, 27.67], [1.0, 1.66, 26.0], [5.68, 2.33, 25.16], [0.34, 2.99, 23.48], [5.0, 3.67, 22.69], [6.37, 4.34, 20.99], [5.66, 2.32, 20.39], [2.34, 5.67, 30.96], [0.33, 6.34, 30.2], [1.67, 0.33, 28.51], [6.35, 1.0, 27.67], [2.34, 5.67, 26.0], [0.33, 6.34, 25.16], [1.67, 0.32, 23.46], [6.38, 0.99, 22.67], [1.01, 1.63, 20.92], [0.25, 6.3, 20.16], [3.67, 3.0, 30.96], [1.67, 3.67, 30.2], [3.01, 4.34, 28.51], [1.0, 5.0, 27.67], [3.67, 3.0, 26.0], [1.67, 3.67, 25.16], [3.01, 4.34, 23.47], [1.04, 5.01, 22.64], [2.34, 5.65, 20.83], [1.68, 3.61, 20.15], [5.01, 0.33, 30.96], [3.0, 1.0, 30.2], [4.34, 1.66, 28.51], [2.34, 2.33, 27.67], [5.01, 0.32, 26.0], [3.01, 1.0, 25.16], [4.34, 1.66, 23.49], [2.33, 2.32, 22.64], [3.66, 3.01, 20.98], [3.02, 1.01, 20.27], [6.34, 4.34, 30.96], [4.34, 5.01, 30.2], [5.68, 5.67, 28.51], [3.67, 6.34, 27.67], [6.35, 4.33, 26.0], [4.34, 5.0, 25.16], [5.68, 5.67, 23.5], [3.65, 6.32, 22.66], [5.02, 0.3, 21.0], [4.42, 5.01, 20.3]], "relaxed_positions_A": [[1.49, 5.89, 7.44], [6.58, 0.99, 7.75], [3.29, 4.31, 7.82], [1.99, 2.28, 8.33], [4.6, 6.37, 8.42], [6.67, 4.42, 8.96], [4.5, 2.22, 9.23], [2.33, 0.04, 9.79], [0.29, 2.02, 10.02], [4.3, 4.7, 10.16], [2.35, 3.31, 10.74], [5.67, 0.03, 10.8], [0.93, 5.3, 11.38], [3.66, 1.35, 11.54], [5.64, 3.32, 11.91], [1.14, 1.15, 12.31], [3.32, 5.65, 12.69], [1.33, 3.64, 13.07], [5.3, 0.95, 13.24], [0.03, 5.68, 13.81], [3.31, 2.35, 13.86], [4.74, 4.29, 14.39], [2.01, 0.3, 14.57], [0.04, 2.33, 14.92], [2.22, 4.48, 15.34], [4.36, 6.62, 15.68], [6.4, 4.67, 16.18], [2.34, 1.98, 16.26], [4.37, 3.27, 16.73], [1.13, 6.56, 16.95], [5.84, 1.26, 17.28], [3.16, 5.31, 17.64], [1.29, 3.56, 18.19], [5.55, 5.59, 18.58], [3.44, 1.02, 18.43], [5.54, 2.97, 18.82], [1.0, 1.67, 30.98], [5.67, 2.34, 30.23], [0.33, 3.01, 28.54], [5.01, 3.67, 27.69], [1.0, 1.66, 26.02], [5.67, 2.34, 25.19], [0.34, 2.99, 23.52], [5.0, 3.67, 22.71], [6.36, 4.35, 21.04], [5.64, 2.33, 20.43], [2.33, 5.68, 30.98], [0.33, 6.35, 30.23], [1.67, 0.33, 28.54], [6.34, 1.0, 27.69], [2.34, 5.67, 26.02], [0.33, 6.34, 25.19], [1.67, 0.33, 23.49], [6.36, 1.0, 22.69], [1.0, 1.64, 20.96], [0.24, 6.3, 20.25], [3.67, 3.01, 30.98], [1.66, 3.67, 30.23], [3.0, 4.34, 28.54], [1.0, 5.01, 27.69], [3.67, 3.0, 26.02], [1.67, 3.67, 25.19], [3.0, 4.35, 23.5], [1.02, 5.01, 22.67], [2.33, 5.66, 20.89], [1.67, 3.63, 20.22], [5.0, 0.34, 30.98], [3.0, 1.0, 30.23], [4.34, 1.67, 28.54], [2.33, 2.34, 27.69], [5.01, 0.33, 26.02], [3.0, 1.0, 25.19], [4.33, 1.67, 23.52], [2.33, 2.33, 22.66], [3.65, 3.01, 21.01], [2.99, 1.01, 20.32], [6.34, 4.34, 30.98], [4.34, 5.01, 30.23], [5.67, 5.68, 28.54], [3.67, 6.34, 27.69], [6.34, 4.34, 26.02], [4.34, 5.01, 25.19], [5.67, 5.68, 23.53], [3.65, 6.33, 22.68], [5.0, 0.31, 21.03], [4.42, 5.04, 20.35]], "largest_force_eV_per_A": 0.035}, "run_times": ["structure search with the learned potential PET-MAD and D3 (86 atoms): 156 s on 16 vCPUs (Intel Xeon).", "r²SCAN+rVV10 relaxation of a slab in our DFT code, 7 runs (36 to 86 atoms): 49 to 489 s each on 16 vCPUs (AMD EPYC, Intel Xeon).", "r²SCAN+rVV10 single point of a slab in our DFT code, 7 runs (36 to 86 atoms): 29 to 310 s each on 16 vCPUs (AMD EPYC, Intel Xeon)."]}